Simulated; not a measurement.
{"formula": "Bi2SnS4", "space_group": "R-3m", "property": "relaxed structure and formation energy", "method": {"name": "r²SCAN+rVV10", "program": "dft", "known_error": "On layered crystals in our tests, it missed measured formation enthalpies by 0.08 eV per atom and volumes by 1.9% on average. Its competing phases and elements may have used any of our builds. Put on one zero, their energies agreed within 0.13 meV per atom in nine of ten, but about one magnetic run in fifty ended in another state."}, "notes": ["The values with spin–orbit coupling rest on a further run, with no atom moved. All the others leave it out. In our tests on four compounds of Pb, formation energies lay 0.12 eV per atom below measured enthalpies on average without the coupling, and 0.03 below with it.", "The hull is built from a list of measured and predicted phases of these elements, in the same method. Most of those were relaxed by a learned potential and then loosely by DFT, which in a few left the potential's cell as it was.", "Without spin–orbit coupling, which lowers free atoms of Tl, Pb, Bi and Po, the cohesive energy is too high.", "A label such as S1 counts that element's sites, in the structure's order.", "The formation energy is relative to rhombohedral Bi, grey Sn and orthorhombic S₈.", "Its two gaps alone don't show whether spin–orbit coupling has inverted the bands.", "Without spin–orbit coupling, the gap in r²SCAN+rVV10 of a compound of Pb, Bi or Po can be far wider than the real one, as it is in PbTe and Bi₂Te₃.", "With spin–orbit coupling a gap in r²SCAN+rVV10 is usually too narrow, unless the bands are inverted, so it needn't be nearer the real one than the gap without."], "values": {"formation_energy_eV_per_atom": -0.425, "energy_above_hull_meV_per_atom": 48, "cohesive_energy_eV_per_atom": 3.41, "band_gap_eV": 0.77, "gap_is_direct": false, "least_direct_gap_eV": 0.89, "density_g_per_cm3": 6.16, "volume_Å3_per_atom": 25.62, "magnetic_order": "none", "formation_energy_with_spin_orbit_eV_per_atom": -0.336, "band_gap_with_spin_orbit_eV": 0.28, "least_direct_gap_with_spin_orbit_eV": 0.45, "dimensions_of_bonding": 2, "is_polar": false, "nearest_neighbours_Å": {"Bi–S": 2.72, "Sn–S": 2.88}, "neighbours": {"Bi": "6 S (3 at 2.72 and 3 at 2.99 Å) [BiS₆ octahedron, angles 85 to 96°]", "Sn": "6 S at 2.88 Å [SnS₆ octahedron]", "S1": "3 Bi at 2.72 Å", "S2": "3 Sn at 2.88 Å and 3 Bi at 2.99 Å"}, "lowest_mixture_of_other_formulas": [{"formula": "Bi2S3", "space_group": "Pnma", "share_of_atoms": 0.714, "formation_energy_eV_per_atom": -0.454, "structure_is_from": "the Materials Project"}, {"formula": "SnS", "space_group": "Pnma", "share_of_atoms": 0.286, "formation_energy_eV_per_atom": -0.522, "structure_is_from": "the Materials Project"}], "energy_above_that_mixture_meV_per_atom": 48}, "measured": ["Measured on SnBi2S4 (hexagonal): band gap 0.54 eV."], "structure": {"cell": {"a": 4.036, "c": 38.141}, "sites": [["Bi", "6c", 0, 0, 0.4269], ["Sn", "3a", 0, 0, 0], ["S", "6c", 0, 0, 0.1305], ["S", "6c", 0, 0, 0.2891]], "relaxed_in": "r²SCAN+rVV10", "before_relaxation": {"source": "a calculated one, made by putting other elements into a structure from the Materials Project or the Crystallography Open Database and relaxing it with the learned potential PET-OMat", "space_group": "R-3m", "cell": {"a": 4.091, "c": 40.161}, "sites": [["Bi", "6c", 0, 0, 0.4219], ["Sn", "3a", 0, 0, 0], ["S", "6c", 0, 0, 0.1238], ["S", "6c", 0, 0, 0.2917]]}}, "notes_on_the_results": {"notes": ["DFT reaches this structure both by itself and after a learned potential has taken the relaxation's first steps. No distortion of lower symmetry was looked for, except any that an order of spins or orbitals brings, so the crystal may be unstable against one.", "Through its 6 S, Bi shares edges with 6 Bi and 3 Sn, and corners with 3 Sn. Through its 6 S, Sn shares edges with 6 Bi and 6 Sn, and corners with 6 Bi.", "The strongest bonds, judged by their lengths, form layers, and the shortest contact between those is S–S at 3.61 Å.", "Another structure of this formula, one built by analogy with a form of PbBi₂S₄, in space group Pnma, lies 27 meV per atom below the crystal. That structure has a formation energy of −0.452 eV per atom and 24.7 Å³ per atom, and is listed with 28 atoms in its primitive cell. On its own mesh of k-points, that structure's gap is 0.9 eV in r²SCAN+rVV10 (a full calculation, which looks between those k-points, may find it up to 1 eV narrower, or closed).", "The relaxed crystal is itself among the listed phases, one built by analogy with a form of Bi₂SnTe₄.", "No moments survive from a start with parallel spins.", "The band gap is indirect, from a point near k = (0, 0.35, 1.34) to the zone-boundary point k = (0, 0, 1.5). The least direct gap lies at the zone-boundary point k = (0, 0, 1.5). Here k is in the reciprocal axes of the conventional cell."]}, "run_times": {"relaxation_and_ground_state": ["The learned potential PET-MAD, first guess at the structure, which DFT may not use (7 atoms): 12 s on 4 vCPUs (Intel Xeon).", "r²SCAN+rVV10 single point, 3 runs (7 atoms): from 6 s to 11 s (both of those: 64 k-points, spin-polarised) on 4 vCPUs (Intel Xeon), summing to 23 s.", "r²SCAN+rVV10 relaxation, 4 runs (7 atoms): from 10 s (64 k-points, 6 steps) to 21 s (98 k-points, 7 steps) on 4 vCPUs, summing to 54 s.", "r²SCAN+rVV10 single point with band energies, 2 runs (7 atoms, 128 k-points): 12 s (bands at 15 k-points) and 18 s (bands at 89 k-points) on 4 vCPUs (Intel Xeon Platinum 8259CL).", "r²SCAN+rVV10+SOC single point with band energies (7 atoms, 100 k-points, bands at 8 k-points): 7 s on 4 vCPUs (AMD EPYC).", "r²SCAN+rVV10+SOC single point with band energies (7 atoms, 100 k-points, with a search for the band edges over many further k-points): 10 s on 16 vCPUs (AMD EPYC).", "Together these used 11 vCPU-minutes."]}}